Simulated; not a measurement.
{"formula": "LiBaB9O15", "space_group": "R-3c", "property": "the band gap in LAK, TASK, mTASK or HLE17, semilocal stand-ins for a hybrid", "method": {"name": "a meta-GGA made for gaps, starting from the crystal as relaxed in r²SCAN", "program": "VASP 6.6.1", "settings": {"functional": "TASK"}, "run_in": "TASK", "in_general": "Each meta-GGA is self-consistent on the ground state's structure and magnetic order, without spin–orbit coupling. Against measured gaps, our mean signed errors for s–p semiconductors and for insulators over 4.5 eV were: TASK +0.1 and −0.5 eV, mTASK +0.4 and +0.5, LAK −0.2 and −2.4, HLE17 −0.3 and −1.7, and r²SCAN −0.6 and −2.5. All were low for oxides with empty d shells, and TASK averaged −0.7 in oxides and fluorides. VASP gives the levels, and our own scripts find the band edges. Any check in GPAW calls Libxc through a wrapper of our own for LAK and HLE17, and makes some of its PAW files afresh."}, "structure": {"cell": {"a": 11.019, "c": 17.066}, "sites": [["Li", "6a", 0, 0, 0.25], ["Ba", "6b", 0, 0, 0], ["B", "18e", 0.4309, 0, 0.25], ["B", "36f", 0.0652, 0.2688, 0.1888], ["O", "18e", 0.1725, 0, 0.25], ["O", "36f", 0.0158, 0.2686, 0.9723], ["O", "36f", 0.1056, 0.5513, 0.7936]], "relaxed_in": "r²SCAN", "starting_structure": "a measured one from the Crystallography Open Database"}, "values": {"band_gap_in_TASK_in_eV": 8.75, "excess_of_the_least_direct_gap_over_the_band_gap_in_TASK_in_eV": 0}, "notes_on_the_results": {"notes": ["Band gap in TASK, by VASP, on the structure that r²SCAN gave: 8.75 eV, direct, at Γ.", "Band gap in r²SCAN itself, by our DFT code in the ground state: 6.23 eV, direct, at Γ."]}, "run_times": {"this_calculation": ["VASP, TASK ground state and band-edge search (52 atoms, 3×3×3 k-mesh): 14 min on 16 vCPUs (Intel Xeon)."]}}